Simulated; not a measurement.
{"formula": "MgPdSn2", "space_group": "Cmcm", "property": "plasma frequency and Fermi velocity", "method": {"name": "r²SCAN", "program": "The DFT code and BoltzTraP2 26.3.1", "known_error": "In our tests on 28 metals, its plasma frequencies missed the measured ones by 13% in the median and were mostly too high, most of all in the magnets Fe and FeSn, at 1.7 and 2.6 times the measured."}, "notes": ["BoltzTraP2 interpolated the bands from 571 irreducible k-points. The sums over the Fermi surface are at 300 K, without spin–orbit coupling. The plasma frequency is Drude's, unscreened. All electrons are taken to have one mean free path λ, which isn't calculated. Correlations that make electrons heavier are left out.", "The remaining notes are on the crystal's structure and ground state.", "r²SCAN puts grey tin, the reference for Sn, about 0.1 eV per atom too far below white tin, the metal (against the real difference in Mehl et al., arXiv:2010.07168). So a metal's formation energy can be about 0.1 eV too high for each Sn atom, as our fit to measured intermetallics also finds, with a wide scatter. That changes its energy above the hull only where elemental Sn is a competing phase."], "values": {"plasma_frequency_eV": 5.31, "rms_fermi_velocity_1e5_m_per_s": 8.31, "resistivity_times_mean_free_path_1e-16_ohm_m2": 15.5, "lowest_plasma_frequency_eV": 5.11, "highest_plasma_frequency_eV": 5.63, "resistivity_times_mean_free_path_along_best_axis_1e-16_ohm_m2": 13.4, "resistivity_times_mean_free_path_along_worst_axis_1e-16_ohm_m2": 17.7}, "structure": {"cell": {"a": 4.152, "b": 9.991, "c": 8.324}, "sites": [["Mg", "4c", 0, 0.0664, 0.25], ["Pd", "4c", 0, 0.7796, 0.25], ["Sn", "8f", 0, 0.3579, 0.0473]], "relaxed_in": "r²SCAN", "starting_structure": "a guess, made by putting other elements into another crystal's structure, and relaxing or resizing it with learned potentials"}, "ground_state": {"method": "r²SCAN", "program": "dft", "energy_above_hull_meV_per_atom": 92, "magnetic_order": "none"}, "notes_on_the_results": {"notes": ["The plasma frequency is 5.63 eV along c, 5.17 along b and 5.11 along a, with a root mean square of 5.31. On their own k-mesh, these sums have 0.34 states per eV and atom at the Fermi level.", "The resistivity times λ is 13.4 × 10⁻¹⁶ Ω m² along c, 16.2 along a and 17.7 along b, with a harmonic mean of 15.5."]}, "run_times": {"this_property": ["r²SCAN single point with band energies (8 atoms, 240 k-points, bands at 90 k-points): 29 s on 4 vCPUs (Intel Xeon).", "r²SCAN single point with band energies, 4 runs (8 atoms, 240 k-points): from 8 s (bands at 571 k-points) to 26 s (bands at 320 k-points) on 16 vCPUs, summing to 67 s.", "BoltzTraP2, band interpolation and Boltzmann transport, 3 runs (8 atoms): from 11 s (5 bands, 90 irreducible k-points) to 14 s (6 bands, 571 irreducible k-points) on 4 vCPUs (AMD EPYC), summing to 36 s.", "Together these used 22 vCPU-minutes."]}}